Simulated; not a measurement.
{"formula": "Ba3Er2O5Cl2", "space_group": "I4/mmm", "property": "infrared spectrum", "method": {"name": "r²SCAN, from the harmonic vibrations at Γ and the Born charges", "program": "our DFT code", "known_error": "In our tests of r²SCAN on 200 measured infrared and Raman lines of 41 crystals, half of the frequencies were within 1.6% and nine in ten within 7%, soft ones worst, but no intensity was compared with a measurement; none of those tests used our PAW files with 4f in the core."}, "notes": ["By symmetry, the optical modes are 4A1g + B1g + 5Eg, seen in Raman spectra alone; 5A2u + 6Eu, seen in infrared spectra alone; and B2u, seen in neither.", "Only a few kinds of bond are examined in naming a mode's motion, so it may also stretch others.", "The lines are at their harmonic, transverse frequencies, and a negative one is imaginary. Stability away from Γ wasn't calculated. Intensities are areas, averaged over directions and for a mole of the formula as it's written. A relative one has the largest as 100, and is null where symmetry forbids the line. Brackets give the direction of the field that is absorbed. Only the main shares of the kinetic energy are given.", "The remaining notes are on the crystal's structure and ground state.", "Er is calculated as trivalent, with its 4f electrons held in the core, so their moment and levels are left out. Its PAW file is pslibrary's, regenerated with an added f projector that was set by agreement with VASP.", "The gap in r²SCAN is usually too narrow, but the 4f levels that are left out, above all Pr's and Tb's, can really lie inside a wide gap, and make the real one narrower still."], "caution": "Some of these results are doubtful; see the notes after them.", "structure": {"cell": {"a": 4.386, "c": 24.819}, "sites": [["Ba", "2a", 0, 0, 0], ["Ba", "4e", 0, 0, 0.1612], ["Er", "4e", 0, 0, 0.4154], ["O", "2b", 0, 0, 0.5], ["O", "8g", 0, 0.5, 0.0956], ["Cl", "4e", 0, 0, 0.2954]], "relaxed_in": "r²SCAN", "starting_structure": "a calculated one from the Open Quantum Materials Database"}, "values": {"infrared_active_lines": 11, "strongest_line_cm-1": null, "as_calculated_for_the_unstable_structure": {"strongest_line_cm-1": 223, "its_intensity_km_per_mol": 2494, "total_intensity_km_per_mol": 7296, "highest_polar_longitudinal_frequency_cm-1": 736, "lines": [{"frequency_cm-1": -23, "symmetry": "Eu (⊥ c)", "relative_intensity": 17, "raman_active": false, "kinetic_energy": "Ba 83%"}, {"frequency_cm-1": 47, "symmetry": "Eg", "relative_intensity": null, "raman_active": true, "kinetic_energy": "Ba 50%, Er 34%"}, {"frequency_cm-1": 77, "symmetry": "A2u (∥ c)", "relative_intensity": 9, "raman_active": false, "kinetic_energy": "Ba 73%"}, {"frequency_cm-1": 97, "symmetry": "A1g", "relative_intensity": null, "raman_active": true, "kinetic_energy": "Ba 77%"}, {"frequency_cm-1": 103, "symmetry": "Eu (⊥ c)", "relative_intensity": 4, "raman_active": false, "kinetic_energy": "Ba 36%, Er 32%, Cl 18%"}, {"frequency_cm-1": 116, "symmetry": "Eg", "relative_intensity": null, "raman_active": true, "kinetic_energy": "Er 51%, Ba 36%"}, {"frequency_cm-1": 118, "symmetry": "A2u (∥ c)", "relative_intensity": 0, "raman_active": false, "kinetic_energy": "Ba 50%, Er 42%"}, {"frequency_cm-1": 136, "symmetry": "Eu (⊥ c)", "relative_intensity": 16, "raman_active": false, "kinetic_energy": "Cl 73%, Ba 26%"}, {"frequency_cm-1": 148, "symmetry": "Eg", "relative_intensity": null, "raman_active": true, "kinetic_energy": "Cl 86%"}, {"frequency_cm-1": 165, "symmetry": "A2u (∥ c)", "relative_intensity": 14, "raman_active": false, "kinetic_energy": "Cl 64%, Ba 30%"}, {"frequency_cm-1": 167, "symmetry": "A1g", "relative_intensity": null, "raman_active": true, "kinetic_energy": "Er 78%, Ba 17%"}, {"frequency_cm-1": 170, "symmetry": "Eu (⊥ c)", "relative_intensity": 0, "raman_active": false, "kinetic_energy": "O 83%"}, {"frequency_cm-1": 185, "symmetry": "B2u", "relative_intensity": null, "raman_active": false, "kinetic_energy": "O 100%"}, {"frequency_cm-1": 187, "symmetry": "A1g", "relative_intensity": null, "raman_active": true, "kinetic_energy": "Cl 95%"}, {"frequency_cm-1": 198, "symmetry": "B1g", "relative_intensity": null, "raman_active": true, "kinetic_energy": "O 100%"}, {"frequency_cm-1": 223, "symmetry": "Eu (⊥ c)", "relative_intensity": 100, "raman_active": false, "kinetic_energy": "O 82%, Er 16%"}, {"frequency_cm-1": 224, "symmetry": "Eg", "relative_intensity": null, "raman_active": true, "kinetic_energy": "O 87%"}, {"frequency_cm-1": 310, "symmetry": "A2u (∥ c)", "relative_intensity": 26, "raman_active": false, "kinetic_energy": "O 86%"}, {"frequency_cm-1": 388, "symmetry": "A1g", "relative_intensity": null, "raman_active": true, "kinetic_energy": "O 87%"}, {"frequency_cm-1": 466, "symmetry": "Eg", "relative_intensity": null, "raman_active": true, "kinetic_energy": "O 97%", "motion": "stretches Er–O"}, {"frequency_cm-1": 467, "symmetry": "Eu (⊥ c)", "relative_intensity": 79, "raman_active": false, "kinetic_energy": "O 97%", "motion": "stretches Er–O"}, {"frequency_cm-1": 702, "symmetry": "A2u (∥ c)", "relative_intensity": 28, "raman_active": false, "kinetic_energy": "O 96%", "motion": "stretches Er–O"}]}}, "ground_state": {"method": "r²SCAN", "program": "our DFT code", "energy_above_hull_meV_per_atom": 0, "magnetic_order_without_4f_moments": "none"}, "notes_on_the_results": {"notes": ["No line or strength counts as a value, since the structure is unstable.", "The Born charges, as means over directions and each element's atoms, are 2.62 for Ba, 3.64 for Er, −2.49 for O and −1.35 for Cl. A line's dipole needn't follow from the mean Born charges, since their principal values run from −3.42 to −1.81 for O.", "An imaginary frequency means that in r²SCAN the crystal would distort along that vibration. Moving the atoms along the vibration at 23i cm⁻¹ would lower the space group to Imm2 or Fmm2, or further, depending on how its components are combined."]}, "run_times": {"this_property": ["Our DFT code, r²SCAN DFPT Γ-point phonons, permittivity and Born charges with their ground state (12 atoms, 49 k-points, 128-point k-mesh for the field's response in a reduced basis, 576-point k-mesh for the sum of the electric susceptibility): 4.4 min on 16 vCPUs (AMD EPYC)."]}}